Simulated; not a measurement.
{"material": "amorphous Hf₀.₇Ga₀.₃O₁.₁₃N₀.₄₈ on GaN", "family": "amorphous insulators on GaN and silicon carbide", "design": {"channel": "GaN", "host": "Hf", "guest": "Ga", "share": 0.3, "nitrogen": 0.3}, "what": "one cell of amorphous Hf₀.₇Ga₀.₃O₁.₁₃N₀.₄₈", "formula": "Ga12Hf29N20O46", "method": "Quenched from the melt with the learned potential PET-MAD, which also gave the vibrations, and relaxed with its cell in r²SCAN (our DFT code). The gap with vibrations is from one snapshot, so its difference from the gap at rest is noisy. A gap is at Γ. It passes over one filled level for every 20 anions, and up to as many empty ones that are spread over fewer than ten atoms. The optical permittivity is from r²SCAN in VASP.", "check_against_measurements": {"summary": "Barriers for holes were compared with 18 photoemission values from three groups, mostly of simple oxides on GaN. A change of insulator within one group's values was 0.63 eV off, against 1.03 eV for predicting no change, but among the metal oxides alone it was hardly better than predicting no change. Barriers for electrons failed the same check (1.6 eV off, no better than no change), and oxynitrides, the interface's own dipole and the other properties are unchecked.", "properties": {"barrier for holes": {"bar": "missed, with an error in a change of 0.63 eV, where 0.5 was allowed and predicting no change gives 1.03", "least_change_taken_as_resolved": "0.65 eV"}}, "failed": {"barrier for electrons": "an error in a change of 1.63 eV, against a bar of 0.50 and 1.60 for predicting no change"}}, "known_limit": "Against 12 measured cases on GaN and SiC, ten of this method's conduction edges were within about 0.8 eV, as often high as low. MgO's was about 3 eV too low, and that of an oxide of Al and Ti 1.5 eV too high. So a change in the barrier for electrons between insulators was no better than predicting none.", "caveats": ["By our own rule, a cell is partly crystallised if its cations' strongest Bragg peak is over half a perfect crystal's. Glassy ones have 0.15 to 0.4 of it, and some lie between.", "The hybrid's gaps of these glasses can miss those of real films by about 2 eV either way. Silica's is 9.9 eV against a measured 8.9 (Afanas'ev and Stesmans, 2000), and MgO's barriers on GaN are 2.3 eV for holes and 0.1 for electrons, against a measured 1.2 and 2.8 (Supardan and colleagues, 2019)."], "quench_ps": 13.8, "partly_crystallised": false, "density_g_cm3": 8.445, "optical_permittivity_zz": 4.754, "gap_ev": {"r2scan": 3.372, "hse06": 4.229, "dielectric_dependent_pbe0": 4.638, "dielectric_dependent_pbe0_with_vibrations": 4.576}, "cations": {"Ga": {"anions_around": 4.167, "median_bond_angstrom": 1.908}, "Hf": {"anions_around": 6.207, "median_bond_angstrom": 2.138}}, "largest_force_left_ev_angstrom": 0.044, "structure_from_learned_potential": {"lattice_angstrom": [[11.12, 0.0, 0.0], [0.0, 11.12, 0.0], [0.0, 0.0, 11.12]], "sites_fractional": [["Hf", 0.6279, 0.3817, 0.0564], ["Hf", 0.9746, 0.1121, 0.8115], ["Ga", 0.5437, 0.1129, 0.2003], ["Hf", 0.3495, 0.9095, 0.0838], ["N", 0.7472, 0.4303, 0.4267], ["Hf", 0.6607, 0.5838, 0.8292], ["Hf", 0.3904, 0.5657, 0.0776], ["Hf", 0.6646, 0.252, 0.7403], ["N", 0.2533, 0.8092, 0.8841], ["O", 0.4823, 0.2593, 0.8064], ["O", 0.7123, 0.9065, 0.6615], ["Hf", 0.3697, 0.9074, 0.5433], ["O", 0.3537, 0.6112, 0.3774], ["Hf", 0.6839, 0.8707, 0.1079], ["N", 0.88, 0.827, 0.1526], ["O", 0.6373, 0.3765, 0.2408], ["O", 0.1744, 0.9209, 0.1164], ["O", 0.102, 0.0216, 0.8976], ["N", 0.761, 0.3229, 0.9376], ["Hf", 0.48, 0.7361, 0.3266], ["O", 0.1615, 0.565, 0.4903], ["Ga", 0.9048, 0.4826, 0.4267], ["N", 0.5178, 0.4905, 0.9537], ["N", 0.9767, 0.9901, 0.6387], ["O", 0.813, 0.8756, 0.3981], ["Hf", 0.3991, 0.4182, 0.8262], ["Hf", 0.9446, 0.7706, 0.3242], ["Hf", 0.9144, 0.5907, 0.6865], ["O", 0.6339, 0.7437, 0.2139], ["Ga", 0.1221, 0.0769, 0.5558], ["Ga", 0.8135, 0.0308, 0.6037], ["N", 0.6428, 0.0859, 0.8408], ["N", 0.889, 0.5978, 0.2993], ["N", 0.0463, 0.2039, 0.4622], ["N", 0.9606, 0.4351, 0.5845], ["O", 0.6398, 0.4305, 0.7379], ["Ga", 0.0231, 0.8315, 0.6034], ["O", 0.3241, 0.8308, 0.3838], ["O", 0.6326, 0.2783, 0.5673], ["Hf", 0.6828, 0.2558, 0.3922], ["Ga", 0.495, 0.1359, 0.9248], ["O", 0.2981, 0.5865, 0.9017], ["N", 0.8417, 0.574, 0.8601], ["O", 0.536, 0.8549, 0.4737], ["Ga", 0.3344, 0.1165, 0.3211], ["Ga", 0.9399, 0.264, 0.5924], ["O", 0.3886, 0.7371, 0.1386], ["Hf", 0.6978, 0.5546, 0.2765], ["O", 0.7488, 0.539, 0.0881], ["N", 0.4365, 0.9113, 0.7331], ["Hf", 0.9257, 0.4235, 0.948], ["O", 0.2088, 0.9552, 0.6434], ["O", 0.4416, 0.5564, 0.7051], ["O", 0.5061, 0.5516, 0.222], ["O", 0.973, 0.0406, 0.2327], ["Hf", 0.6068, 0.9048, 0.8188], ["Hf", 0.0589, 0.5303, 0.2019], ["O", 0.1111, 0.6929, 0.2577], ["O", 0.5392, 0.9156, 0.0064], ["O", 0.4026, 0.3592, 0.1326], ["N", 0.8339, 0.1818, 0.6933], ["Hf", 0.8661, 0.6882, 0.0202], ["O", 0.2786, 0.3624, 0.3928], ["Hf", 0.1191, 0.6666, 0.8898], ["O", 0.3257, 0.729, 0.6026], ["Hf", 0.4379, 0.389, 0.3132], ["Ga", 0.2052, 0.7115, 0.3939], ["N", 0.0139, 0.5753, 0.0338], ["O", 0.0403, 0.3419, 0.1177], ["O", 0.548, 0.7255, 0.8466], ["O", 0.2526, 0.41, 0.6544], ["O", 0.7396, 0.8046, 0.9434], ["Hf", 0.2617, 0.972, 0.8177], ["O", 0.055, 0.7103, 0.7196], ["Ga", 0.8217, 0.0303, 0.3156], ["Ga", 0.7377, 0.1543, 0.975], ["O", 0.3524, 0.0573, 0.9523], ["Hf", 0.7074, 0.7727, 0.5255], ["N", 0.5867, 0.1931, 0.0589], ["Hf", 0.3382, 0.5486, 0.5507], ["O", 0.0025, 0.7966, 0.9479], ["N", 0.4974, 0.2131, 0.3369], ["N", 0.4147, 0.0063, 0.2188], ["O", 0.7577, 0.0951, 0.4588], ["Hf", 0.0099, 0.9432, 0.0629], ["O", 0.0835, 0.8211, 0.4475], ["O", 0.8804, 0.064, 0.9697], ["Hf", 0.6354, 0.4906, 0.5576], ["O", 0.2852, 0.0673, 0.4713], ["O", 0.476, 0.4438, 0.4895], ["O", 0.0557, 0.4937, 0.8129], ["N", 0.6185, 0.6395, 0.4276], ["Hf", 0.384, 0.7267, 0.779], ["O", 0.0334, 0.4026, 0.3411], ["N", 0.2594, 0.3301, 0.9107], ["Ga", 0.1431, 0.3462, 0.7908], ["O", 0.6933, 0.0218, 0.2087], ["O", 0.8354, 0.2219, 0.2861], ["Hf", 0.1414, 0.3774, 0.5005], ["O", 0.8974, 0.7189, 0.545], ["O", 0.0043, 0.2772, 0.8773], ["N", 0.7164, 0.6339, 0.6574], ["Hf", 0.2299, 0.3178, 0.0879], ["O", 0.2304, 0.4968, 0.1423], ["O", 0.1012, 0.2111, 0.6872], ["Hf", 0.016, 0.2183, 0.2736], ["O", 0.2048, 0.1894, 0.2241]]}, "structure_after_r2scan": {"lattice_angstrom": [[11.092, -0.104, 0.212], [-0.104, 11.333, 0.045], [0.212, 0.045, 10.999]], "sites_fractional": [["Hf", 0.6172, 0.3741, 0.0498], ["Hf", 0.9911, 0.1103, 0.8041], ["Ga", 0.5522, 0.1022, 0.2158], ["Hf", 0.3407, 0.9143, 0.0852], ["N", 0.738, 0.4418, 0.4176], ["Hf", 0.6702, 0.6076, 0.8446], ["Hf", 0.3892, 0.5841, 0.0815], ["Hf", 0.6771, 0.2678, 0.7607], ["N", 0.2465, 0.8156, 0.8769], ["O", 0.5122, 0.2864, 0.8738], ["O", 0.7103, 0.9079, 0.6578], ["Hf", 0.3659, 0.9065, 0.5356], ["O", 0.3472, 0.6169, 0.3784], ["Hf", 0.6853, 0.8617, 0.1027], ["N", 0.8726, 0.83, 0.1582], ["O", 0.6298, 0.3727, 0.2375], ["O", 0.1674, 0.9183, 0.1279], ["O", 0.095, 0.01, 0.9089], ["N", 0.7669, 0.3174, 0.9294], ["Hf", 0.4797, 0.736, 0.331], ["O", 0.1532, 0.5726, 0.5007], ["Ga", 0.8919, 0.5039, 0.423], ["N", 0.523, 0.5177, 0.9645], ["N", 0.9785, 0.9967, 0.6354], ["O", 0.8197, 0.8706, 0.4115], ["Hf", 0.4235, 0.437, 0.8377], ["Hf", 0.9427, 0.7587, 0.3251], ["Hf", 0.9169, 0.5909, 0.6759], ["O", 0.6294, 0.7373, 0.2101], ["Ga", 0.1276, 0.0881, 0.5611], ["Ga", 0.8144, 0.0335, 0.6076], ["N", 0.6371, 0.0976, 0.8347], ["N", 0.8811, 0.5984, 0.252], ["N", 0.0471, 0.2146, 0.4761], ["N", 0.9415, 0.432, 0.582], ["O", 0.6205, 0.4456, 0.752], ["Ga", 0.0534, 0.8517, 0.6111], ["O", 0.3193, 0.8311, 0.3797], ["O", 0.654, 0.296, 0.5779], ["Hf", 0.6838, 0.2627, 0.3944], ["Ga", 0.5018, 0.1323, 0.9469], ["O", 0.3046, 0.5993, 0.9044], ["N", 0.8496, 0.5658, 0.8518], ["O", 0.5359, 0.8534, 0.47], ["Ga", 0.3301, 0.1154, 0.32], ["Ga", 0.9147, 0.2692, 0.5824], ["O", 0.391, 0.7482, 0.1399], ["Hf", 0.6869, 0.5487, 0.269], ["O", 0.7391, 0.5204, 0.0781], ["N", 0.4264, 0.9253, 0.7224], ["Hf", 0.9304, 0.426, 0.9269], ["O", 0.2038, 0.9229, 0.638], ["O", 0.432, 0.5578, 0.6981], ["O", 0.4969, 0.5463, 0.2245], ["O", 0.9652, 0.049, 0.2361], ["Hf", 0.5873, 0.9244, 0.8015], ["Hf", 0.063, 0.5219, 0.1944], ["O", 0.1097, 0.6802, 0.2616], ["O", 0.5501, 0.9183, 0.9959], ["O", 0.4158, 0.3402, 0.1274], ["N", 0.8374, 0.1772, 0.7017], ["Hf", 0.8688, 0.6683, 0.0536], ["O", 0.2699, 0.3783, 0.3855], ["Hf", 0.1129, 0.6749, 0.8838], ["O", 0.3286, 0.7265, 0.5992], ["Hf", 0.4371, 0.3781, 0.3109], ["Ga", 0.2001, 0.711, 0.3977], ["N", 0.0199, 0.5613, 0.0253], ["O", 0.053, 0.3315, 0.1221], ["O", 0.5517, 0.7438, 0.8171], ["O", 0.2389, 0.3971, 0.638], ["O", 0.731, 0.7487, 0.9641], ["Hf", 0.2556, 0.9847, 0.8088], ["O", 0.039, 0.7226, 0.7147], ["Ga", 0.8174, 0.0159, 0.3231], ["Ga", 0.7452, 0.1504, 0.9743], ["O", 0.3522, 0.0569, 0.9511], ["Hf", 0.7023, 0.7685, 0.5236], ["N", 0.6045, 0.1804, 0.0736], ["Hf", 0.334, 0.5444, 0.5457], ["O", 0.9976, 0.7862, 0.9625], ["N", 0.497, 0.2071, 0.3472], ["N", 0.4111, 0.009, 0.216], ["O", 0.7626, 0.1004, 0.4606], ["Hf", 0.0058, 0.9412, 0.0657], ["O", 0.0739, 0.8139, 0.4487], ["O", 0.8803, 0.0583, 0.9656], ["Hf", 0.6292, 0.4942, 0.5644], ["O", 0.2791, 0.064, 0.474], ["O", 0.4747, 0.441, 0.4848], ["O", 0.0691, 0.5068, 0.7965], ["N", 0.6105, 0.64, 0.4304], ["Hf", 0.3802, 0.7316, 0.7738], ["O", 0.018, 0.4121, 0.341], ["N", 0.2708, 0.3448, 0.909], ["Ga", 0.1615, 0.3653, 0.7899], ["O", 0.6882, 0.0015, 0.2241], ["O", 0.8355, 0.2382, 0.2891], ["Hf", 0.1253, 0.3906, 0.494], ["O", 0.8877, 0.664, 0.4883], ["O", 0.0164, 0.2865, 0.8385], ["N", 0.7253, 0.6377, 0.6581], ["Hf", 0.2406, 0.3157, 0.0873], ["O", 0.2408, 0.49, 0.1432], ["O", 0.1636, 0.1382, 0.7212], ["Hf", 0.0128, 0.2221, 0.2775], ["O", 0.2068, 0.1902, 0.2317]]}, "run_times": ["r²SCAN and HSE06 on the channel's crystal in our DFT code (4 atoms): 11 s on 16 vCPUs (Intel Xeon).", "melt, quench and vibrations of the glass with PET-MAD, 6 runs (107 atoms): 1,888 to 2,049 s each on 4 vCPUs (AMD EPYC).", "r²SCAN relaxation of the glass in our DFT code, 6 runs (107 atoms): 468 to 764 s each on 16 vCPUs (Intel Xeon).", "levels of the glass in our DFT code, once with HSE06 and twice with dielectric-dependent PBE0, 6 runs (107 atoms): 777 to 1,648 s each on 16 vCPUs (Intel Xeon).", "melt and quench of the insulator on the channel with PET-MAD, 10 runs (288 atoms): 1,226 to 1,923 s each on 16 vCPUs (AMD EPYC, Intel Xeon).", "r²SCAN relaxation of the stack in our DFT code, 10 runs (378 atoms): 568 to 1,302 s each on 16 vCPUs (Intel Xeon)."]}